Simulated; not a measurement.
{"formula": "Zn2GeTe4", "space_group": "I-42m", "property": "lattice thermal conductivity", "of": {"temperature_K": 600}, "method": {"name": "the phonons' Boltzmann equation with three-phonon, four-phonon and isotope scattering, and wave-like tunnelling between branches, on forces from r²SCAN+rVV10", "program": "The DFT code, phono3py 4.13 and FourPhonon 1.3, with our own scripts for the force constants", "known_error": "In our test of r²SCAN near 300 K on 44 crystals that are bonded in three dimensions, it lay typically 13% above single crystals' measured values and 50% above polycrystals', and one in ten was off by a factor of 2."}, "notes": ["The crystal is taken as perfectly ordered, and any mixing of its elements on one kind of site, as in a solid solution, would usually lower the conductivity, and greatly if their masses differ widely.", "The conductivity is a mean over directions, for the perfect lattice as it is at 0 K, whether or not that survives to this temperature.", "The force constants were fitted to the forces in 148 randomly displaced supercells, with Born charges found by perturbation theory with r²SCAN.", "The strongest bonds set the cubic forces' share, which says little of a loosely held atom.", "The carriers' medians are weighted by the heat that each mode carries, and that of the free path needn't be the product of the other two. These medians follow whichever modes still carry the heat, so more scattering can raise them.", "Branches are counted from the lowest at each wavevector.", "The phonons' mesh has 1,694 wavevectors, and a listed mode's share of the heat is that of all its equivalent wavevectors together. The modes nearest Γ also stand for the longer waves that the mesh misses, so their shares, and those of the lowest frequencies, depend on the mesh. The four-phonon rates are sampled at random, so the lifetime and share of a mode that is scattered mostly that way can be far off.", "Tunnelling between branches is in the conductivity, and is left out of the shares of the heat and of the medians.", "Wavevectors q are in the reciprocal axes of the conventional cell.", "The values leave out spin–orbit coupling.", "The remaining notes are on the crystal's structure and ground state.", "Without spin–orbit coupling, a narrow gap in r²SCAN+rVV10 of a compound of Sb, Te, Hg or Tl can be too wide as well as too narrow.", "With spin–orbit coupling a gap in r²SCAN+rVV10 is usually too narrow, so it needn't be nearer the real one than the gap without."], "structure": {"cell": {"a": 6.056, "c": 11.534}, "sites": [["Zn", "4d", 0, 0.5, 0.25], ["Ge", "2a", 0, 0, 0], ["Te", "8i", 0.2398, 0.2398, 0.3828]], "relaxed_in": "r²SCAN+rVV10", "starting_structure": "a calculated one, made by putting other elements into a structure from the Materials Project or the Crystallography Open Database and relaxing it with the learned potential PET-OMat"}, "values": {"conductivity_W_per_m_K": 2.1, "conductivity_by_axis_W_per_m_K": {"a": 1.9, "b": 1.9, "c": 2.6}, "isotopically_pure_conductivity_W_per_m_K": 2.1, "conductivity_in_100_nm_grains_W_per_m_K": 1.4, "conductivity_by_axis_within_one_100_nm_grain_W_per_m_K": {"a": 1.2, "b": 1.2, "c": 1.8}, "frequency_below_which_heat_is_carried_in_100_nm_grains_cm-1": {"50%": 34, "90%": 68}, "percent_of_heat_by_the_lowest_three_branches_in_100_nm_grains": 78, "lattice_thermal_diffusivity_mm2_per_s": 1.5, "isochoric_heat_capacity_MJ_per_m3_K": 1.36, "heat_carriers": {"median_free_path_nm": 42, "median_speed_km_per_s": 1.7, "median_lifetime_ps": 22, "percent_of_heat_capacity_that_carries_half_the_heat": 1.2}, "frequency_below_which_heat_is_carried_cm-1": {"50%": 29, "90%": 63}, "percent_of_heat_by_frequency_cm-1": {"0 to 10": 6, "10 to 20": 19, "20 to 30": 26, "30 to 40": 24, "40 to 50": 9, "50 to 60": 4, "60 to 70": 5, "70 to 80": 2, "over 80": 4}, "percent_of_heat_by_branch": {"1": 36, "2": 28, "3": 21, "4": 2, "5": 2, "6": 2, "7 to 21": 8}, "modes_that_carry_the_most_heat": [{"branch": 3, "at": "q = (1/11, 0, 1/7)", "equivalent_wavevectors": 8, "frequency_cm-1": 23, "speed_km_per_s": 3.3, "lifetime_ps": 34, "percent_of_heat": 2.8}, {"branch": 3, "at": "q = (1/11, 0, 0)", "equivalent_wavevectors": 4, "frequency_cm-1": 15, "speed_km_per_s": 2.9, "lifetime_ps": 68, "percent_of_heat": 2.7}, {"branch": 1, "at": "q = (1/11, 0, 1/7)", "equivalent_wavevectors": 8, "frequency_cm-1": 9, "speed_km_per_s": 1.5, "lifetime_ps": 140, "percent_of_heat": 2.3}, {"branch": 1, "at": "q = (1/11, 0, 0)", "equivalent_wavevectors": 4, "frequency_cm-1": 10, "speed_km_per_s": 1.9, "lifetime_ps": 140, "percent_of_heat": 2.2}, {"branch": 2, "at": "q = (1/11, 0, 0)", "equivalent_wavevectors": 4, "frequency_cm-1": 11, "speed_km_per_s": 2.2, "lifetime_ps": 92, "percent_of_heat": 2.0}, {"branch": 3, "at": "q = (0, 0, 1/7)", "equivalent_wavevectors": 2, "frequency_cm-1": 13, "speed_km_per_s": 3.1, "lifetime_ps": 120, "percent_of_heat": 2.0}, {"branch": 1, "at": "q = (1/11, 1/11, 1/7)", "equivalent_wavevectors": 8, "frequency_cm-1": 13, "speed_km_per_s": 1.9, "lifetime_ps": 72, "percent_of_heat": 1.8}, {"branch": 3, "at": "q = (1/11, 1/11, 1/7)", "equivalent_wavevectors": 8, "frequency_cm-1": 29, "speed_km_per_s": 3.2, "lifetime_ps": 25, "percent_of_heat": 1.7}], "heat_capacity_weighted_anharmonic_linewidth_percent_of_frequency": 3.0, "that_linewidth_without_four_phonon_scattering_percent": 1.6, "cubic_forces_at_classical_thermal_displacements_percent_of_harmonic": 28, "four_phonon_percent_of_heat_carrying_phonons_scattering": 17, "tunnelling_percent_of_conductivity": 4}, "ground_state": {"method": "r²SCAN+rVV10", "program": "dft", "energy_above_hull_meV_per_atom": 17, "magnetic_order": "none"}, "notes_on_the_results": {"notes": ["The conductivity would be 22% higher without four-phonon scattering, and 1% lower in the relaxation-time approximation.", "Our own correction for the longest sound waves, which phono3py's mesh samples poorly, gives 9% of the conductivity.", "The grains' walls are taken to scatter every phonon. The conductivity in grains includes 0.09 W/(m K) of tunnelling, which was calculated again with the walls' scattering added to the modes' widths. The values by axis within one grain include tunnelling.", "Tunnelling isn't calculated again for the mean values without four-phonon scattering and with one isotope of each element, but is held at 0.09 W/(m K).", "By the fitted force constants, the lowest optical mode at Γ is 57 cm⁻¹, moving the atoms mostly perpendicular to c, with 73% of its kinetic energy on Te and 23% on Zn; and the lowest mode of the waves that double the cell, at q = (1/2, 1/2, 0), is 32 cm⁻¹, with 68% of its kinetic energy on Te, 20% on Zn and 12% on Ge. Under 40 cm⁻¹ the fit can be off by tens of cm⁻¹, and can hide a weak instability. A mode can be low because its atoms are heavy, so these shares needn't show which atom is held most loosely.", "A separate calculation of its harmonic spectrum, by frozen waves, found no imaginary mode at its own wavevectors."]}, "run_times": {"this_property": ["Drawing of randomly displaced supercells: 1 s on 4 vCPUs (Intel Xeon).", "r²SCAN+rVV10 single point, 32 runs: from 6 s (21 atoms, 18 k-points) to 22 s (35 atoms, 16 k-points) on 16 vCPUs (AMD EPYC), summing to 5.8 min.", "r²SCAN+rVV10 single point, 120 runs: from 10 s (21 atoms, 12 k-points) to 1.9 min (35 atoms, 6 k-points) on 4 vCPUs, summing to 56 min.", "r²SCAN DFPT permittivity and Born charges with their ground state (7 atoms, 5×5×5 k-mesh, 7×7×7 k-mesh for the density and further k-points of its own for the field's response): 37 s on 16 vCPUs (AMD EPYC).", "phono3py and FourPhonon, phonon Boltzmann transport with three-phonon scattering and randomly sampled four-phonon processes, after a fit of force constants to given forces (7 atoms, 1,694 three-phonon q-points): 4.2 min on 16 vCPUs (Intel Xeon).", "Together these used 6.6 vCPU-hours."]}}